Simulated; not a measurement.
{"formula": "BaCu2GeSe4", "space_group": "P3_121", "property": "point defect", "of": {"defect": "Cr on Cu's site"}, "method": {"name": "r²SCAN+rVV10 supercell at one k-point, searched from several starting structures in PBEsol, corrected for its size, and set against HSE06's band edges", "program": "VASP 6.6.1, with our DFT code for the band edges and the permittivity, and pydefect 0.10.1 for the correction", "known_error": "Twenty-nine levels of Ti to Cu, nearly all in tetrahedral semiconductors, were 0.2 eV from measured ones on average, but both in gaps of over 3.5 eV were 0.8 too high; formation energies were 0.5 eV off for Schottky and Frenkel pairs, nearly all in halides, and a like calculation of neutral oxygen vacancies was 0.8 eV off."}, "notes": ["Charges from +3 to −3 were calculated, in a supercell of 72 atoms whose images lie 11.2 Å apart. There, at one mean-value k-point, away from Γ, VASP relaxed 40 defect structures with PBEsol, and then, with r²SCAN+rVV10, the best at each charge that the defect held. A relaxation stops, often at its first step in the second functional, once it is predicted to gain under 4 meV more in the first or 8 meV in the second, and that gain is counted. One that runs out of steps may have up to 50 meV left. The size correction (after Kumagai and Oba) uses a static permittivity of 11.7 to 11.9 by axis.", "Where Cr has a partly filled d or f shell, its levels are less sure, since r²SCAN misplaces such a shell.", "The remaining notes are on the crystal's structure and ground state.", "r²SCAN+rVV10 puts Cu's and Ag's filled d levels too high, so such a compound's gap is typically 0.6 to 1.1 eV too narrow, and can close."], "caution": "Some of these results are doubtful; see the notes after them.", "structure": {"cell": {"a": 6.493, "c": 16.159}, "sites": [["Ba", "3a", 0.4508, 0, "1/3"], ["Cu", "6c", 0.0752, 0.4289, 0.4217], ["Ge", "3b", 0.2866, 0, "5/6"], ["Se", "6c", 0.0372, 0.5317, 0.0517], ["Se", "6c", 0.1054, 0.7706, 0.4965]], "relaxed_in": "r²SCAN+rVV10", "starting_structure": "a calculated one from the Materials Project"}, "values": {"host_band_gap_eV": 1.67, "stable_charges": [1, 0], "transition_levels": [{"charges": "+1/0", "above_valence_band_eV": 0.68, "below_conduction_band_eV": 0.99}], "formation_energy_with_fermi_level_at_valence_band_top_eV": {"+1": 0.77, "0": 1.46, "-1": 3.52}, "formation_energy_with_fermi_level_in_mid_gap_eV": 1.46, "growth_for_these_energies": {"favours_the_defect": "most", "chemical_potentials_from_elements_at_0_K_eV": {"Cr": -1.28, "Cu": 0.0}, "in_equilibrium_with": ["the phases into which the crystal would decompose, in its place", "elemental Ge", "solid Cu₃GeSe₄ from OQMD", "solid CuCr₂Se₄ from the Materials Project"]}, "unpaired_electrons": {"+1": 4, "0": 5}, "capture_of_a_carrier": {"charge_before": 1, "captures": "electron", "zero_phonon_line_eV": 0.99, "relaxation_energy_eV": 0.15, "mean_phonon_energy_meV": 22, "huang_rhys_factor": 6.6, "classical_barrier_to_nonradiative_capture_eV": 1.2, "emission_peak_if_radiative_eV": 0.84, "emission_width_at_300_K_eV": 0.21}}, "ground_state": {"method": "r²SCAN+rVV10", "program": "our DFT code", "energy_above_hull_meV_per_atom": 10, "magnetic_order": "none"}, "notes_on_the_results": {"notes": ["Aligned by the mean electrostatic potential, HSE06's valence-band top lies 0.51 eV below r²SCAN+rVV10's, and its conduction-band bottom 0.28 eV above r²SCAN+rVV10's, whose gap is 0.87 eV with the supercell's settings. Unless it is said below, a deep level stays put while those edges move, so its depth changes by that edge's shift.", "No negative state was found to be stable in the gap (though the crossing (0/−1) lies only 0.39 eV inside the conduction band).", "At a charge of +1, with four unpaired electrons and 92% of the atoms' spin on one Cr, it has 4 Se at 2.50 to 2.60 Å, where Cu had 4 Se at 2.42 to 2.48 Å. At a charge of 0, with five unpaired electrons and 92% of the atoms' spin on one Cr, it has 4 Se at 2.51 to 2.61 Å, where Cu had 4 Se at 2.42 to 2.48 Å.", "These energies put the crystal 10 meV per atom above its competing phases of other formulas, which is within the functional's error, so it is taken as level with them, which narrows the chemical potentials' range or fixes them.", "At a charge of +1 the defect can capture an electron from the conduction-band bottom, which frees 0.99 eV. The atoms then move, by 2.6 amu^½ Å in mass-weighted distance, and give 0.15 eV to phonons, so the emission peaks at 0.84 eV. Of that relaxation, 0.04 eV is the correction for the cell's size, mostly for the ions' polarisation beyond it. The motion and its forces are only those within the cell. By the forces that set off that motion, the phonons' mean energy is 22 meV, and so the Huang–Rhys factor is 6.6. That makes the band 0.13 eV wide at half its height in the cold, and 0.21 eV at 300 K. The two states' parabolas cross 1.2 eV up, which is the classical barrier to capture without light. Any error in HSE06's gap passes into these energies. Stiff modes rule the phonons' mean energy, so the Huang–Rhys factor is a lower bound. This isn't the light of a transition within Cr's own d or f shells, which wasn't calculated. In our tests in GaN, this method's emission peaks were 0.15 to 0.9 eV too low.", "With the Fermi level at the valence-band top, the formation energy is 3.45 eV at a charge of +3, 5.80 eV at −2 and 8.16 eV at −3. By these runs those charges are never stable, and in a larger cell the defect may not keep them.", "At a charge of −1, where it isn't stable, the last carriers may be the band's own, which only so small a cell holds near the defect. Only the nearest neighbours are listed, so longer bonds may be left out."]}, "run_times": {"this_property": ["Our DFT code, r²SCAN single point, 2 runs (24 atoms): 37 s (36 k-points) and 69 s (72 k-points) on 4 vCPUs (AMD EPYC).", "Our DFT code, r²SCAN single point with band energies, 2 runs (24 atoms, 50 k-points): 24 s (bands at 7 k-points) and 50 s (bands at 51 k-points) on 16 vCPUs (AMD EPYC).", "Our DFT code, r²SCAN single point with band energies (24 atoms, 50 k-points, bands at 3 k-points): 61 s on 4 vCPUs (AMD EPYC).", "Our DFT code, HSE06 single point with band energies (24 atoms, 36 k-points, bands at 3 k-points): 4.2 min on 32 vCPUs (AMD EPYC).", "Our DFT code, r²SCAN single point with band energies (24 atoms, 50 k-points, bands at 4 k-points): 36 s on 4 vCPUs (AMD EPYC).", "Our DFT code, r²SCAN DFPT Γ-point phonons, permittivity and Born charges with their ground state (24 atoms, 50 k-points, 147-point k-mesh for the density and further k-points of its own for the field's response): 8.6 min on 16 vCPUs (AMD EPYC).", "pydefect, finite-size charge corrections, 45 runs: 2 to 4 s each on 4 vCPUs, summing to 1.8 min.", "Its runs, timed or not, include those on the perfect crystal, and any on an element, but not those behind its hull of competing phases."]}}